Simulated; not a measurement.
{"formula": "NaY2Se3", "space_group": "Immm", "property": "relaxed structure and formation energy", "method": {"name": "r²SCAN", "program": "dft", "known_error": "On compounds other than oxides and halides in our tests, it missed measured formation enthalpies by 0.06 eV per atom and volumes by 1.6% on average. Its competing phases and elements may have used any of our builds. Put on one zero, their energies agreed within 0.13 meV per atom in nine of ten, but about one magnetic run in fifty ended in another state."}, "notes": ["A learned potential took the relaxation's first steps, and DFT finished it. No distortion of lower symmetry was looked for, except any that an order of spins or orbitals brings, so the crystal may be unstable against one.", "The hull is built from a list of measured and predicted phases of these elements, in the same method. Most of those were relaxed by a learned potential and then loosely by DFT, which in a few left the potential's cell as it was.", "In our tests the cohesive energies of 22 transition metals missed by 0.4 eV per atom on average, and a compound carries its elements' errors in proportion.", "The states at the Fermi level are averaged over about 0.1 eV.", "A label such as Se1 counts that element's sites, in the structure's order."], "caution": "Some of these results are doubtful; see the notes after them.", "structure": {"cell": {"a": 4.081, "b": 5.781, "c": 12.411}, "sites": [["Na", "2a", 0, 0, 0], ["Y", "4i", 0, 0, 0.3374], ["Se", "2d", 0.5, 0, 0.5], ["Se", "4j", 0.5, 0, 0.1715]], "relaxed_in": "r²SCAN", "before_relaxation": {"source": "a calculated one from the Alexandria database", "space_group": "Immm", "cell": {"a": 4.096, "b": 5.815, "c": 12.477}, "sites": [["Na", "2a", 0, 0, 0], ["Y", "4i", 0, 0, 0.3366], ["Se", "2d", 0.5, 0, 0.5], ["Se", "4j", 0.5, 0, 0.1716]]}}, "values": {"formation_energy_eV_per_atom": -1.994, "energy_above_hull_meV_per_atom": 9, "cohesive_energy_eV_per_atom": 4.81, "band_gap_eV": 0.0, "states_at_fermi_level_per_eV_per_atom": 0.3, "unenhanced_sommerfeld_coefficient_mJ_per_K2_per_mol_of_atoms": 0.71, "density_g_per_cm3": 4.97, "volume_Å3_per_atom": 24.4, "magnetic_order": "none", "dimensions_of_bonding": 3, "is_polar": false, "nearest_neighbours_Å": {"Y–Se": 2.87, "Na–Se": 2.89}, "neighbours": {"Na": "6 Se (2 at 2.89 and 4 at 2.95 Å) [NaSe₆ octahedron]", "Y": "6 Se (2 at 2.87, 2 at 2.89 and 2 at 2.90 Å) [YSe₆ octahedron]", "Se1": "4 Y at 2.87 Å and 2 Na at 2.89 Å", "Se2": "4 Y (2 at 2.89 and 2 at 2.90 Å) and 2 Na at 2.95 Å"}, "lowest_mixture_of_other_formulas": [{"formula": "NaY3Se4", "space_group": "Cmmm", "share_of_atoms": 0.667, "formation_energy_eV_per_atom": -2.008, "structure_is_from": "Alexandria"}, {"formula": "NaYSe2", "space_group": "R-3m", "share_of_atoms": 0.333, "formation_energy_eV_per_atom": -1.995, "structure_is_from": "the Materials Project"}], "energy_above_that_mixture_meV_per_atom": 9}, "notes_on_the_results": {"notes": ["Through its 6 Se, Na shares edges with 2 Na and 10 Y, and corners with 2 Na (Na–Se–Na 180°) and 4 Y. Through its 6 Se, Y shares edges with 5 Na and 7 Y, and corners with 2 Na and 4 Y (Y–Se–Y 176 to 180°).", "The formation energy is relative to bcc Na, hcp Y (ferromagnetic in r²SCAN, unlike the real metal; the moments lower that metal by about 40 meV per Y atom) and trigonal Se.", "Another structure of this formula, one built by analogy with a form of NaSm₂Se₃, in space group C2/c, lies 3 meV per atom above the crystal, which counts as a tie, and has nearly the same volume.", "The relaxed crystal is itself among the listed phases, one built by analogy with a form of NaSm₂Se₃.", "No lower state came from starting with parallel spins."]}, "run_times": {"relaxation_and_ground_state": ["The learned potential PET-MAD, first guess at the structure, which DFT may not use (6 atoms): 12 s on 4 vCPUs (Intel Xeon).", "r²SCAN single point, 5 runs (6 atoms): from 10 s (240 k-points, light settings) to 21 s (576 k-points) on 4 vCPUs (Intel Xeon), summing to 72 s.", "r²SCAN relaxation (6 atoms, 243 k-points, 5 steps): 16 s on 4 vCPUs (Intel Xeon).", "r²SCAN relaxation (6 atoms, 576 k-points, 4 steps): 11 s on 16 vCPUs (Intel Xeon).", "r²SCAN single point with band energies (6 atoms, 320 k-points, bands at 249 k-points): 11 s on 16 vCPUs (Intel Xeon).", "Together these used 13 vCPU-minutes."]}}